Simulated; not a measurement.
{"formula": "Ta3V3Sn2", "space_group": "R32", "property": "altermagnetism and spin splitting", "method": {"name": "r²SCAN", "program": "dft", "known_error": "Its classing of a given order agreed with a second analysis for all 137 antiferromagnets in our tests, so it is as sure as the calculated order and structure."}, "notes": ["The values leave out spin–orbit coupling.", "The remaining notes are on the crystal's structure and ground state.", "r²SCAN can give a metal moments that are too large, or that the real one lacks, and can choose the wrong order."], "caution": "The crystal's structure or ground state is in some doubt; see the notes after the results.", "structure": {"cell": {"a": 7.33, "c": 8.764}, "sites": [["Ta", "9d", 0.244, 0, 0], ["V", "9e", 0.7345, 0, 0.5], ["Sn", "6c", 0, 0, 0.2641]], "relaxed_in": "r²SCAN", "starting_structure": "a calculated one from the Open Quantum Materials Database"}, "values": {"is_altermagnet": false, "largest_spin_moment_within_a_sphere_μB": 0.86}, "ground_state": {"method": "r²SCAN", "program": "dft", "energy_above_hull_meV_per_atom": 49, "magnetic_order": "antiferromagnetic", "kind_of_order_is_decided_in_this_method": false}, "notes_on_the_results": {"notes": ["In the calculated order, spins are opposed in all of the V–V pairs at 3.05 Å and in 2/3 at 3.37 Å. The real crystal's pattern can be another.", "It isn't an altermagnet, since a translation takes one spin's atoms to the other's, which makes the two spins' bands the same at every k-point. None of the orders that were searched is one.", "The remaining notes are on the crystal's structure and ground state.", "The magnetic order is undecided, since the lowest states are too close to rank with confidence.", "In its magnetic order, a distortion strains the crystal by up to 0.3%, which is averaged out in the structure that is given."]}}